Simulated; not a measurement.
{"formula": "CsCuCl2", "space_group": "R-3m", "property": "effective masses", "method": {"name": "r²SCAN+rVV10 without spin–orbit coupling or phonons, as the bare bands' conductivity masses, averaged over each edge's carriers at 300 K", "program": "The DFT code and BoltzTraP2 26.3.1", "known_error": "We have no test on bands as narrow as its holes', whose masses depend strongly on the functional, and whose real carriers often hop as small polarons, while in our tests the electrons' masses of 12 semiconductors were 8% off HSE06's."}, "notes": ["A carrier's mass is the harmonic mean over directions.", "The distance to the next band is the least at one k-point, among the states within 0.1 eV of the edge.", "Spin–orbit coupling splits a degenerate valence top, and can make the holes' density-of-states mass lighter.", "Coordinates of k are in the reciprocal axes of the conventional cell.", "The remaining notes are on the crystal's structure and ground state.", "r²SCAN binds monovalent Cu in halides too weakly against divalent Cu and the metal, by 0.3 to 0.5 eV for each Cu atom in our tests against measurement. So it makes the real CuCl, CuBr and CuI unstable, and halides with less Cu too stable.", "r²SCAN+rVV10 puts Cu's and Ag's filled d levels too high, so such a compound's gap is typically 1 to 2 eV too narrow, and can close."], "caution": "The crystal's structure or ground state is in some doubt; see the notes after the results.", "structure": {"cell": {"a": 5.43, "c": 21.145}, "sites": [["Cs", "3a", 0, 0, 0], ["Cu", "3b", 0, 0, 0.5], ["Cl", "6c", 0, 0, 0.4014]], "relaxed_in": "r²SCAN+rVV10", "starting_structure": "a calculated one from the Alexandria database"}, "values": {"electron_mass_mₑ": 0.69, "electron_masses_by_direction_mₑ": {"in the ab plane": 0.81, "along c": 0.54}, "electron_density_of_states_mass_mₑ": 0.69, "effective_density_of_conduction_states_at_300_K_per_cm3": 1.4e+19, "conduction_bottom_at": "Γ", "distance_to_the_next_conduction_band_eV": 2.76, "hole_mass_mₑ": 13, "hole_masses_by_direction_mₑ": {"in the ab plane": 26, "along c": 6.8}, "hole_density_of_states_mass_mₑ": 21, "effective_density_of_valence_states_at_300_K_per_cm3": 2.4e+21, "valence_top_at": "zone-boundary point k = (0, 0, 1.5)", "distance_to_the_next_valence_band_eV": 0.0}, "ground_state": {"method": "r²SCAN+rVV10", "program": "dft", "energy_above_hull_meV_per_atom": 145, "magnetic_order": "none"}, "notes_on_the_results": {"notes": ["Two bands meet at the valence top, to within 5 meV.", "The remaining notes are on the crystal's structure and ground state.", "Another structure of this formula, one built by analogy with a form of CsAgCl₂, in space group Cmcm, lies 112 meV per atom below the crystal."]}, "run_times": {"this_property": ["r²SCAN+rVV10 single point with band energies, 3 runs (4 atoms, 108 k-points): from 8 s (bands at 77 k-points) to 11 s (bands at 162 k-points) on 4 vCPUs (Intel Xeon), summing to 28 s.", "r²SCAN+rVV10 single point with band energies, 2 runs (4 atoms, 108 k-points, bands at 320 k-points): 6 to 7 s each on 16 vCPUs (Intel Xeon).", "BoltzTraP2, band interpolation and Boltzmann transport (4 atoms, 6 bands, 239 irreducible k-points): 8 s on 4 vCPUs (AMD EPYC).", "Together these used 5.9 vCPU-minutes."]}}